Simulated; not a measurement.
{"title": "Selective deposition: HfCl₄ [hafnium tetrachloride] on a layer of the inhibitor iPrOH [isopropanol] on bare Cu(111)", "layer": {"each_molecule_binds_by": "iPrOH → C₃H₇O* + ½ H₂", "molecules_in_the_full_cell": 5, "molecules_per_nm2": 3.4, "note": "The layer is taken as given here, whether or not it would form and last at a process's temperature."}, "notation": "A star marks what is bound to the surface, and an inhibitor's group is written as its formula in square brackets.", "series": [{"series": "Selective deposition: HfCl₄ [hafnium tetrachloride] on a layer of iPrOH [isopropanol] on each surface", "what_changes": "the surface"}, {"series": "Selective deposition: each precursor on a layer of iPrOH [isopropanol] on bare Cu(111)", "what_changes": "the precursor"}, {"series": "Selective deposition: HfCl₄ [hafnium tetrachloride] on a layer of each inhibitor on bare Cu(111)", "what_changes": "the inhibitor"}], "method": {"slab": "The slab was cut from the bulk crystal, with 4 atomic layers. The lowest 2 are held at the bulk's places. Its pattern was then repeated in a wider cell. Learned potentials proposed the layer's packing. For this record DFT relaxed all but the 54 held atoms of the slab's 163 (Cu₁₀₈C₁₅H₃₅O₅), in a periodic cell of 13.08 by 13.08 Å at 120° (1.48 nm²) that is 27.5 Å high. Those atoms and that height are the full layer's.", "dft": "Plane-wave PAW DFT, with a cutoff of 540 eV (around which the plane waves fade out), a 2×2 mesh of k-points shifted from Γ by 0.5 and 0.5 of a step, Gaussian smearing of 0.2 eV and a dipole correction. Each gas is one molecule in a box, at the same cutoff. Structures were converged on r²SCAN+rVV10's own forces, to 0.05 eV/Å, or at worst 0.1, unless a doubt says otherwise, by our optimiser, in which a learned potential only chooses the next point. Each energy is then a single point with a search for lower electronic states, magnetic ones included. The values in optB88-vdW and rev-vdW-DF2 are such single points on r²SCAN+rVV10's structures, and not those methods' own minima or saddles.", "search": "The structures were proposed by the potential PET-MAD (PET-MAD-S 1.6, learned from r²SCAN without spin), with D3(BJ) added. For binding, the whole precursor was dropped on the layer from up to 32 starts, and the lowest were briefly annealed with the layer. A reaction's own start counts as bound too, unless the potential's way in to it has a hump that would hinder it. A lower start behind such a hump is noted, or listed as a reaction if it binds by over 1.8 eV. Each search's energies count from the lowest, in DFT, of a few forms of the layer alone, among them any lower one that it had itself made. These reactions were searched, unless a note says otherwise: the sort that is fastest on the clean face and up to two others, at the roomiest places that the layer leaves, and the likeliest of a few sorts of attack on the inhibitor. For each, the precursor was lowered into the layer from up to 32 starts, held with its bonds half made, and annealed. The lowest structures were climbed to saddles, or scanned along those bonds. Where the top was low, the precursor was also drawn back out by stages, to look for a higher point on its way in. DFT then converged the best path's top and its products, but didn't follow the path between them. A saddle has a negative curvature in DFT along the reacting bonds, and may have soft unstable motions besides. Where none was reached, the top is a structure that springs held, without the springs' energy, which can lie above or below the true saddle. Where the way in has a top too, the values are for the one whose free energy at 500 K is estimated to be higher, and each rate takes whichever is higher by its own method and temperature. A second learned potential also annealed some of the best structures, and its structure is used where DFT found that clearly lower. A lower pose or path, or another reaction altogether, may exist.", "warnings": "The optimiser's points go through the program's interface for dynamics, which can warn of a trajectory's energy whenever the search jumps to an unrelated structure. A real change of electronic state at a given structure shows against its single point, and is then listed as a doubt.", "states": "All of these are r²SCAN+rVV10's, unless a key names another method. An atom's number is its place in the cell, and a bonded neighbour is any atom within about 1.3 times the sum of the covalent radii, which at a saddle can be a mere contact. Energies count from the surface before the step, with any arriving gas far away. The dipole is the whole cell's, and is positive where its positive end is on top. The room above a site is the mean distance to the inhibitors' nearest heavy atom from points 1.5, 3 and 4.5 Å above it, each counted up to 6 Å. Positions are those of the precursor and the atoms that hold it, with the vacuum along +z.", "rates": "Rates are by transition-state theory, from each named method's energies on r²SCAN+rVV10's structures, with a value for each temperature. The spread is the range of the methods' logarithms. rev-vdW-DF2 and optB88-vdW are close kin, so their agreement shows little. Gases are ideal, with their translation, rigid rotation, symmetry number and spin. Vibrations from the clean face are r²SCAN+rVV10's harmonic ones for the same sort of state without the inhibitor, so they leave out any entropy that crowding takes. Estimated vibrations come from a rule of ours, which turns a gas's rigid motions into soft vibrations and is fitted to calculated ones, so their prefactors are only typical ones. On 919 calculated states, most of them outside that fit, it misses the free energy's thermal part by 12% on average (about 13-fold in a rate at 280 °C), and by far more with bulky ligands, so it's shifted to match a like calculated state where there is one. Every site is taken to cover 0.2 nm², to match the calculated one, to ignore its neighbours and to trap each molecule that strikes it while it's empty. Desorption follows from that by detailed balance. “At once” marks a constant over kT/h, about 10¹³ s⁻¹, where this theory fails and no spread is given. A reaction's rate is how fast an unreacted site is converted for good, if that were its only reaction. A product can fall back until its by-product leaves, or until a further step uses it up, which is assumed to take a second. Only the time that a site spends unreacted is counted, so a rate can exceed that step's. The rate includes the wait for a molecule, so it can't exceed the collisions, and methods that all reach that limit may still differ on the barrier. Tunnelling, other conformers and a weakly bound molecule's free gliding are left out, so the spread isn't the whole error. These are single steps on an ideal face, and not rates of growth."}, "known_errors": ["A second check judged r²SCAN+rVV10's mean errors by pass marks that we fixed beforehand. Its measurements are mostly of small molecules, and its desorptions mostly of weakly bound ones, near 200 K. The 55 free-energy barriers to desorption from metals were 22% off, mostly too high, which passes, but is no better than guessing one value for all (rev-vdW-DF2 was 30% off, mostly too low, and misses). Without Au and Ag r²SCAN+rVV10's error is 32%, which would miss. The 31 on bare oxides and graphite were 18% off, which passes (rev-vdW-DF2 was 29% off, and misses). The 20 prefactors of desorption were 1.5 decades off, mostly too high, which only just passes, but is no better than guessing one value for all. The 16 free-energy barriers to a first reaction on metals were 26% off, mostly too low, which misses (rev-vdW-DF2 was 26% off, mostly too low, and misses). The 14 free-energy barriers to a layer's decomposition on metals were 51% off, mostly too high, which misses, and is no better than guessing one value for all (rev-vdW-DF2 was 50% off, and misses). The worst was four times too high, in a perfect layer that left its fragments no free site, and 3 more layers gave no value. The 10 chances that a precursor reacts at a collision were 4.2 decades off, too high in 8, which misses, and is no better than guessing one value for all (rev-vdW-DF2 was 4.0 decades off, too high in 8, and misses). About half of those references are our estimates from the dose that saturates a face, whereas the calculation is for its best site. The 12 chances that H₂ or CH₄ reacts at a collision with a metal were 1.6 decades off, too high in 12, which passes (rev-vdW-DF2 was 1.0 decades off, too high in 10, and passes). The 43 full layers' densities were 27% off, which misses. On metals the outcome was right for 42 of 43 molecules that react on heating, and 18 of 27 that leave whole, which misses. Another 5 of its slowest cases hadn't ended. No rate was checked for a precursor of Mo, Ru or Hf, on a native oxide, or for any precursor on a layer.", "The layer is one packing in a small periodic cell, on an ideal slab, and a missing molecule repeats in every cell. A real layer has a range of gaps, and boundaries and dirt, and can spread aside to make room. A co-reactant can also change it, as by hydrolysing a silane's remaining ligands. So these numbers don't say whether a real film grows. No barrier in a layer has been checked against a measurement.", "Forty cases on layers were searched again, from another seed and with twice the effort. In r²SCAN+rVV10, 76 bound states moved by 0.06 eV on average (5% of the binding), and three were lower by 0.2 to 0.9 eV. 126 reactions' tops moved by 0.15 eV (13% of their mean distance from the gas's level): 12 were lower by 0.2 to 1.3 eV, and 14 higher by 0.2 to 1.0. Both searches share their potentials and their rules for sites, and can miss the same path.", "Outside the rates, energies are electronic ones, extrapolated to no smearing, with no zero-point, thermal or entropy terms and no spin–orbit coupling. They hold for this slab and coverage, and the slab's size wasn't varied for this case.", "These are calculated steps on ideal slabs, and no forecast of whether or where a film grows, even where the methods agree. A rule that we built on such steps called 22 of 50 published cases of selective deposition rightly (44%), where always saying “no selectivity” gets 25."], "on_the_full_layer": {"the_layer_alone": {"room_above_the_roomiest_site_Å": 3.2, "work_function_eV": 3.33, "dipole_e_Å": 1.33}, "binding": {"value": {"quantity": "adsorption energy of the whole precursor, which is negative where it binds", "eV": {"r²SCAN+rVV10": -0.45, "optB88-vdW": -0.59, "rev-vdW-DF2": -0.36}, "agreement": "The slab's 3 methods with dispersion agree on the sign, and span 0.23 eV, or 51% of r²SCAN+rVV10's value."}, "held_by": "no bond or hydrogen bond, going by distances", "shortest_distances_Å": {"its Cl to the face's Cu": 3.29}, "height_of_its_Hf_above_the_undisturbed_layer's_highest_heavy_atom_Å": 2.1, "bader_charge_of_the_bound_molecule_e": -0.03}, "reactions": [{"sort": "scission of its Hf–Cl bond", "equation": "HfCl₄ → HfCl₃* + Cl*"}, {"sort": "an attack at the O that anchors the inhibitor, with a ligand going to the face's Cu", "equation": "[C₃H₇O]* + HfCl₄ → Cl* + [C₃H₇O]HfCl₃", "outcome": "No barrier to the change of bonds was calculated, since in the learned potential this path's top lay over 0.4 eV under the gas, and the precursor didn't stay whole at its start.", "values": [{"quantity": "reaction energy with its last product in the gas, from the layer and the gas apart", "eV": {"r²SCAN+rVV10": -0.9, "optB88-vdW": -0.91, "rev-vdW-DF2": -1.0}, "agreement": "The slab's 3 methods with dispersion agree on the sign, and span 0.10 eV, or 11% of r²SCAN+rVV10's value."}], "states": [{"state": "the surface without what leaves", "energy_eV": -0.9, "lengths_Å": {"Cl165–Cu82": 2.37}, "bonded_neighbours_Å": {"Cu82": "Cl165 2.37, 9 Cu at 2.46 to 2.57", "Cl165": "Cu82 2.37, Cu94 2.42, Cu83 2.47"}, "bader_charges_e": {"Cu82": 0.14, "Cl165": -0.59}, "work_function_eV": 3.65, "dipole_e_Å": 1.07}], "positions_Å": {"the surface without what leaves": "Cu82 -1.47 5.05 12.15; Cu83 -1.46 2.48 12.17; Cu94 -3.66 3.71 12.16; Cl165 -2.20 3.87 14.07"}, "notes_on_the_results": {"doubts": ["In DFT its products didn't keep the equation's bonds while they lay together on the surface, so only their energy apart is given."]}}], "rates": {"celsius": [150, 250, 350], "gas_pressure_Pa": 10, "log10_collisions_with_a_site_per_second": [4.2, 4.1, 4.1], "the_whole_molecule": {"vibrations": "estimated", "entropy_of_adsorption_J_per_mol_K_at_250_C_and_1_bar": -164, "desorption": {"log10_rate_constant_per_second": {"r²SCAN+rVV10": [12.5, "at once", "at once"], "rev-vdW-DF2": ["at once", "at once", "at once"], "optB88-vdW": [10.8, 11.9, 12.6]}}, "log10_share_of_sites_taken_if_it_did_not_react": {"r²SCAN+rVV10": [-8.3, -9.1, -9.7], "rev-vdW-DF2": [-9.3, -9.9, -10.4], "optB88-vdW": [-6.6, -7.8, -8.5], "spread": [2.7, 2.1, 1.9]}}, "reactions": [{"equation": "HfCl₄ → HfCl₃* + Cl*"}, {"equation": "[C₃H₇O]* + HfCl₄ → Cl* + [C₃H₇O]HfCl₃, where the inhibitor's group is in square brackets", "note": "No barrier was found on the path to its product, so its rate is an upper limit.", "vibrations": "estimated", "log10_chance_that_a_colliding_molecule_reacts_before_it_leaves": {"r²SCAN+rVV10": [0.0, 0.0, 0.0], "rev-vdW-DF2": [0.0, 0.0, 0.0], "optB88-vdW": [0.0, 0.0, 0.0], "spread": [0.0, 0.0, 0.0]}, "log10_rate_per_site_per_second_if_it_were_the_only_reaction": {"r²SCAN+rVV10": [4.2, 4.1, 4.1], "rev-vdW-DF2": [4.2, 4.1, 4.1], "optB88-vdW": [4.2, 4.1, 4.1], "spread": [0.0, 0.0, 0.0]}}]}}, "run_times": ["annealing of the layer with the learned potential PET-MAD and D3(BJ), 2 runs (152 to 163 atoms): 599 to 608 s each on 16 vCPUs (AMD EPYC).", "search for the precursor's poses on the layer with the learned potential PET-MAD and D3(BJ), 2 runs (157 to 168 atoms): 987 to 1,135 s each on 16 vCPUs (AMD EPYC).", "search for the precursor's reaction in the layer with the learned potential PET-MAD and D3(BJ), 3 runs (157 to 168 atoms): 2,657 to 5,177 s each on 16 vCPUs (AMD EPYC, Intel Xeon).", "r²SCAN+rVV10 relaxation of a molecule in the DFT code, with the learned potential PET-MAD choosing the steps, 2 runs (5 to 15 atoms): 19 to 48 s each on 8 vCPUs (AMD EPYC).", "r²SCAN+rVV10 single point of a molecule in the DFT code, with a search for lower electronic states, 2 runs (5 to 15 atoms): 35 to 196 s each on 8 vCPUs (AMD EPYC, Intel Xeon).", "r²SCAN+rVV10 relaxation, with the learned potential PET-MAD choosing the steps, 12 runs (152 to 168 atoms): 82 to 606 s each on 16 vCPUs (AMD EPYC, Intel Xeon).", "anneals by molecular dynamics, and relaxations with a learned potential, and not DFT, 6 runs (157 to 168 atoms): 76 to 171 s each on one shared H100.", "r²SCAN+rVV10 single point, with a search for lower electronic states, 7 runs (152 to 168 atoms): 1,001 to 2,586 s each on 16 vCPUs (AMD EPYC, Intel Xeon).", "r²SCAN+rVV10 search for a saddle in the DFT code, with the learned potential PET-MAD choosing the steps, 4 runs (157 to 168 atoms): 394 to 6,313 s each on 16 vCPUs (AMD EPYC, Intel Xeon).", "a run of the DFT code that needed more memory, 14 runs (168 atoms): 835 to 3,139 s each on 16 vCPUs (AMD EPYC, Intel Xeon).", "r²SCAN+rVV10 single point, with a search for lower electronic states, 4 runs (168 atoms): 1,291 to 3,237 s each on 32 vCPUs (Intel Xeon).", "r²SCAN+rVV10 held relaxation, with the learned potential PET-MAD choosing the steps (168 atoms): 273 s on 16 vCPUs (AMD EPYC).", "rev-vdW-DF2 single point, with a search for lower electronic states, 6 runs (152 to 163 atoms): 518 to 3,098 s each on 16 vCPUs (AMD EPYC, Intel Xeon).", "optB88-vdW single point, with a search for lower electronic states, 6 runs (152 to 163 atoms): 547 to 4,255 s each on 16 vCPUs (AMD EPYC, Intel Xeon).", "rev-vdW-DF2 single point of a molecule in the DFT code, with a search for lower electronic states, 2 runs (5 to 15 atoms): 25 to 102 s each on 8 vCPUs (AMD EPYC, Intel Xeon).", "optB88-vdW single point of a molecule in the DFT code, with a search for lower electronic states, 2 runs (5 to 15 atoms): 25 to 106 s each on 8 vCPUs (AMD EPYC, Intel Xeon).", "rev-vdW-DF2 single point, with a search for lower electronic states, 5 runs (168 atoms): 420 to 1,458 s each on 32 vCPUs (AMD EPYC, Intel Xeon).", "optB88-vdW single point, with a search for lower electronic states, 5 runs (168 atoms): 471 to 928 s each on 32 vCPUs (AMD EPYC, Intel Xeon)."]}